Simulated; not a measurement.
{"formula": "TiCuSn", "space_group": "P6_3mc", "property": "surface energy and work function", "of": {"face": "(0 0 0 1)", "terminations": ["Ti, with Cu at 1.22 Å beneath it as cut", "Sn, with Cu at 0.34 Å beneath it as cut"]}, "method": {"name": "r²SCAN on a slab", "program": "dft", "known_error": "In our r²SCAN tests on four faces of Fe and Ni, work functions were 0.25 to 1.0 eV too low, and Fe's mean surface energy matched measurement; other magnets' are untested."}, "notes": ["Those differ slightly, which adds to the error of any difference between the runs, and can by itself fail a check.", "The slab was started in the crystal's magnetic order, and no other was tried at the face.", "The surface stress is rough: in our test on one face of a metal, it went from 0.8 to 1.9 N/m with the mesh and the thickness.", "The moments are sizes, for each element's outermost atoms, however deep those lie. Each is within a sphere whose radius is about 0.4 of its atom's shortest bond, so a change in that bond at the face changes the value by that alone.", "The cut breaks 18.2 Ti–Cu (3.11 Å), 18.2 Ti–Sn (2.93 Å), 6.1 Cu–Sn (2.71 Å) and 6.1 Ti–Ti (3.05 Å) bonds per nm², for the two new faces together.", "The slab's two sides differ, so its energy and stress are their means, and any pair of numbers is in the order of the terminations.", "The slab is bare and stoichiometric. A learned potential (PET-OMat) chose its cut and starting positions, from which r²SCAN relaxed it, with its middle held. A reconstruction may have been missed, and no other thickness was tried.", "The values leave out spin–orbit coupling."], "caution": "The crystal's structure or ground state is in some doubt; see the notes after the results.", "structure": {"cell": {"a": 4.367, "c": 6.098}, "sites": [["Ti", "2a", 0, 0, 0], ["Cu", "2b", "1/3", "2/3", 0.2008], ["Sn", "2b", "1/3", "2/3", 0.7568]], "relaxed_in": "r²SCAN", "starting_structure": "a calculated one from the Materials Project", "slab": {"atoms": 24, "thickness_A": 12.2, "surface_cell": {"a": 4.37, "b": 7.56, "gamma": 90.0}}}, "values": {"mean_surface_energy_J_per_m2": 1.41, "work_function_eV": [3.3, 4.36], "mean_tensile_surface_stress_averaged_over_directions_N_per_m": 0.6, "outer_atoms_move_out_from_slab_middle_A": [{"Ti": -0.18}, {"Sn": -0.07}], "moment_within_spheres_of_topmost_atoms_μB": [{"Ti": 0.88}, {"Ti": 0.02}], "their_moment_within_spheres_in_the_crystal_μB": [{"Ti": 0.41}, {"Ti": 0.41}]}, "ground_state": {"method": "r²SCAN", "program": "dft", "energy_above_hull_meV_per_atom": 8, "magnetic_order": "antiferromagnetic", "kind_of_order_is_decided_in_this_method": false}, "notes_on_the_results": {"notes": ["Another cut of this face gives 1.32 J/m², as the mean of its two sides.", "The remaining notes are on the crystal's structure and ground state.", "The magnetic order is undecided, since the lowest states are too close to rank with confidence. Only some starts reach its moments, and DFT often gives such a metal moments that the real one lacks, so this one's may not be real."]}, "run_times": {"this_property": ["The learned potential PET-OMat, first guess at the structure, which DFT may not use (12 atoms): 14 s on 4 vCPUs (AMD EPYC).", "The learned potential PET-OMat, screening and relaxations of candidate slabs, 3 runs (at most 96 atoms): from 47 s (1 face) to 3.2 min (13 faces) on 16 vCPUs, summing to 5.5 min.", "r²SCAN relaxation in a fixed cell, 3 runs (spin-polarised, cell with vacuum): from 2.2 min (24 atoms, 45 k-points, 4 steps) to 4.2 min (36 atoms, 36 k-points, 5 steps) on 16 vCPUs (AMD EPYC), summing to 8.9 min.", "r²SCAN single point, 4 runs (spin-polarised): from 73 s (12 atoms, 1,144 k-points) to 5.6 min (36 atoms, 78 k-points, cell with vacuum) on 16 vCPUs (AMD EPYC), summing to 11 min.", "r²SCAN relaxation in a fixed cell, 2 runs (spin-polarised, cell with vacuum): 2.0 h (48 atoms, 30 k-points, 6 steps) and 7.2 h (72 atoms, 18 k-points, 5 steps) on 16 vCPUs (AMD EPYC).", "r²SCAN single point, 4 runs (spin-polarised): from 96 s (24 atoms, 567 k-points) to 9.1 min (72 atoms, 39 k-points, cell with vacuum) on 16 vCPUs (AMD EPYC), summing to 18 min.", "r²SCAN single point (24 atoms, 104 k-points, spin-polarised, cell with vacuum): 7.2 min on 16 vCPUs (AMD EPYC).", "Together these used 160 vCPU-hours.", "These runs were for 5 cuts of its faces together."]}}